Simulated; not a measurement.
{"material": "amorphous Ge₃₅Sb₃₄Se₃₁", "family": "selector and phase-change alloys", "design": {"base": "Sb", "second": "Se", "second_percent": 31, "third": "Ge", "third_percent": 35, "fourth": null, "fourth_percent": 0}, "nominal_atomic_percent": {"Ge": 35.0, "Sb": 34.0, "Se": 31.0}, "method": "One cell of this glass, which learned potentials quenched from the melt and DFT then relaxed. One cell's values scatter about the glass's. The melts were cooled under a load, which was chosen to bring six trial glasses near their measured densities. So fast a quench leaves more disorder than a real glass has, and the composition may really crystallise or unmix. VASP then calculated the cells in r²SCAN+rVV10 at one k-point, without spin. A cell counts as relaxed if no force is over 0.15 eV/Å. A learned potential proposes how the ions follow a strain or a field, and directions in which it slides are pinned. That can leave one cell's modulus a fifth too high. The moduli are Voigt's averages, an upper bound. Neighbours are counted within 0.4 Å of the sum of their covalent radii but not across four-membered rings, and their means are over the atoms. The mean bond length averages each kind of bond's median. The formation energy is from the elements' crystals and molecules, whose runs had their own cutoff and k-meshes, with no correction. The electrons' responses are plain r²SCAN's. The spectrum is of independent electrons on a finer mesh, with the empty bands raised by HSE06's shift. Tauc's line is fitted where α is 100,000 to 400,000 per cm. The index is at 1550 nm, from that spectrum alone. The index leaves out the defects' absorption, below the Tauc gap or under 0.25 eV in r²SCAN. A nearly gapless cell's index can be a fifth from the others'.", "check_against_measurements": {"summary": "Against measurements on chalcogenide films and glasses, this method's mean error, and its root-mean-square error in a change, were: density 3% low and 4% (32 cases, and 1 with no value); Young's modulus 14% low and 20% (32 cases); index 7% high and 11% (18 cases); dielectric constant κ 4% high and 24% (8 cases, and 2 with no value); Tauc gap 22% low and 29% (27 cases). Over amorphous materials of all sorts, they were 1% high and 2% for 50 bond lengths, and 1% high and 13% for 53 coordination numbers. Between like materials the Tauc gap did no better than predicting no change. There were too few cases to judge dielectric constant κ. No formation energy or thermal conductivity was compared.", "properties": {"density": {"bar": "met", "least_change_taken_as_resolved": "10%"}, "Young's modulus": {"bar": "missed, with an error in a change of 20%, against a bar of 13% and 44% for predicting no change", "least_change_taken_as_resolved": "22%"}, "refractive index": {"bar": "missed, with an error in a change of 11%, against a bar of 3.5% and 22% for predicting no change", "least_change_taken_as_resolved": "13%"}, "mean bond length": {"bar": "missed, with an error in a change of 2.7% among films, against a bar of 2% and 22% for predicting no change", "least_change_taken_as_resolved": "4%"}, "mean coordination number": {"bar": "missed, with an error in a change of 13% (15% among films), against a bar of 10% and 69% for predicting no change", "least_change_taken_as_resolved": "17%"}}, "failed": {"Tauc gap, between like materials": "an error in a change of 29%, against a bar of 9% and 24% for predicting no change"}}, "atoms_in_the_cell": {"Ge": 35, "Sb": 34, "Se": 31}, "density_g_per_cm3": 5.38, "youngs_modulus_gpa": 36.102, "mean_coordination": 3.02, "mean_bond_length_angstrom": 2.61, "formation_energy_ev_per_atom": -0.019, "bulk_modulus_gpa": 27.259, "shear_modulus_gpa": 14.11, "failures": [], "structure_from_the_learned_potential": {"cubic_cell_side_angstrom": 14.134, "positions_angstrom": {"Ge": [[3.054, 12.992, 4.813], [10.554, 9.427, 6.855], [9.672, 11.744, 6.643], [7.615, 2.927, 11.404], [11.903, 3.878, 7.52], [0.375, 11.269, 11.195], [8.426, 5.649, 6.197], [4.333, 4.843, 6.466], [13.83, 0.358, 1.094], [13.632, 5.794, 13.078], [10.186, 1.106, 8.989], [4.65, 9.958, 3.94], [5.51, 5.436, 13.118], [6.357, 10.669, 2.379], [5.468, 7.837, 4.838], [0.227, 6.724, 2.501], [11.468, 13.844, 1.482], [5.808, 5.997, 3.128], [2.718, 13.91, 10.299], [0.991, 4.575, 7.605], [8.291, 12.303, 10.281], [7.065, 3.719, 9.095], [8.363, 2.166, 7.723], [12.98, 3.727, 0.248], [7.813, 6.007, 13.771], [2.62, 10.65, 12.142], [9.596, 7.917, 2.765], [8.807, 10.277, 2.448], [13.776, 0.77, 9.442], [12.709, 12.243, 12.641], [10.493, 3.197, 0.27], [7.341, 10.088, 13.198], [8.019, 6.199, 2.075], [4.678, 1.228, 7.507], [9.88, 0.77, 14.049]], "Sb": [[13.554, 9.036, 10.103], [9.042, 12.408, 4.129], [12.187, 11.254, 1.554], [9.048, 0.555, 11.344], [0.603, 8.26, 6.087], [7.326, 12.213, 7.759], [6.772, 9.347, 8.248], [4.383, 3.583, 8.824], [1.218, 10.934, 4.786], [11.872, 6.745, 11.252], [3.946, 6.18, 1.049], [6.432, 13.291, 2.849], [13.888, 4.067, 2.771], [2.037, 8.136, 9.324], [6.862, 0.846, 6.001], [13.013, 10.145, 7.478], [9.482, 8.755, 9.192], [9.245, 3.827, 2.593], [9.559, 4.596, 12.357], [10.924, 8.686, 13.177], [3.321, 13.857, 2.243], [6.417, 4.064, 4.967], [12.566, 11.464, 4.437], [11.615, 13.254, 7.779], [10.672, 7.184, 5.186], [2.67, 7.317, 12.011], [7.25, 0.055, 0.291], [5.249, 2.86, 12.648], [10.478, 0.715, 3.743], [0.541, 1.91, 13.268], [12.83, 0.038, 5.271], [6.505, 2.687, 1.079], [4.238, 2.42, 2.864], [2.42, 9.764, 2.465]], "Se": [[4.83, 11.61, 5.673], [0.305, 12.204, 0.465], [6.449, 11.178, 11.315], [1.784, 1.927, 10.046], [0.889, 0.772, 3.082], [1.423, 5.016, 11.875], [9.062, 11.261, 0.209], [4.385, 7.199, 6.859], [12.868, 6.06, 7.456], [3.053, 13.101, 12.471], [11.415, 3.067, 9.713], [0.954, 12.64, 9.2], [7.555, 8.676, 5.751], [2.703, 3.86, 1.259], [2.315, 7.358, 3.559], [11.138, 7.111, 1.099], [13.764, 2.67, 6.745], [8.378, 8.021, 12.426], [8.058, 5.848, 8.602], [0.363, 7.664, 0.282], [2.643, 0.672, 6.313], [4.879, 13.797, 9.318], [13.07, 8.222, 3.968], [2.241, 4.451, 5.42], [5.443, 9.685, 0.392], [11.512, 4.6, 3.796], [10.266, 10.962, 10.486], [9.826, 3.402, 6.231], [3.453, 10.237, 9.813], [5.021, 6.665, 11.127], [12.856, 0.528, 11.912]]}}, "structure_relaxed_by_dft": {"cubic_cell_side_angstrom": 14.125, "positions_angstrom": {"Ge": [[3.047, 13.158, 4.622], [10.638, 9.379, 6.82], [9.735, 11.698, 6.828], [7.592, 2.84, 11.339], [11.578, 4.222, 7.984], [0.396, 11.267, 11.205], [8.482, 5.367, 6.064], [4.29, 4.792, 6.36], [13.699, 0.403, 1.267], [13.725, 5.798, 12.97], [10.018, 0.857, 9.026], [4.721, 10.05, 3.946], [5.611, 5.504, 13.046], [6.588, 10.61, 2.476], [5.449, 7.879, 4.823], [0.139, 6.868, 2.319], [11.333, 13.816, 1.594], [5.847, 6.075, 3.064], [2.649, 13.977, 10.279], [1.064, 4.633, 7.67], [8.146, 12.016, 10.438], [7.067, 3.532, 8.997], [8.295, 1.922, 7.599], [12.992, 3.741, 0.175], [7.923, 5.988, 13.741], [2.764, 10.672, 11.849], [9.603, 8.005, 2.757], [9.119, 10.5, 2.563], [13.649, 0.922, 9.412], [12.717, 12.158, 12.737], [10.518, 3.174, 0.172], [7.367, 9.914, 13.285], [8.084, 6.218, 2.06], [4.668, 1.112, 7.408], [9.867, 0.743, 14.008]], "Sb": [[13.576, 9.023, 10.006], [8.672, 12.684, 4.627], [12.077, 11.258, 1.763], [8.892, 0.355, 11.387], [0.699, 8.124, 6.062], [7.296, 11.959, 7.919], [6.841, 9.122, 8.309], [4.395, 3.505, 8.708], [1.32, 11.15, 4.866], [11.947, 6.723, 11.132], [3.999, 6.173, 1.007], [6.272, 13.277, 2.538], [13.938, 4.086, 2.669], [2.1, 8.047, 9.418], [6.812, 0.842, 5.71], [13.136, 10.14, 7.373], [9.623, 8.555, 9.154], [9.33, 3.794, 2.524], [9.548, 4.529, 12.231], [11.09, 8.617, 13.201], [3.468, 13.814, 2.032], [6.291, 4.033, 4.778], [12.638, 11.663, 4.556], [11.637, 13.179, 7.958], [10.74, 7.179, 5.137], [2.787, 7.548, 12.218], [7.194, 0.117, 0.072], [5.187, 2.949, 12.528], [10.359, 0.743, 3.873], [0.472, 1.777, 13.304], [12.734, 0.265, 5.468], [6.455, 2.724, 0.962], [4.165, 2.412, 2.757], [2.456, 10.02, 2.462]], "Se": [[4.807, 11.784, 5.607], [0.257, 12.23, 0.595], [6.286, 10.887, 11.441], [1.711, 1.994, 10.043], [0.676, 1.15, 3.191], [1.675, 5.114, 12.004], [9.056, 11.219, 0.148], [4.313, 7.158, 6.787], [13.37, 6.336, 7.263], [3.07, 13.119, 12.426], [11.109, 2.764, 9.979], [0.881, 12.714, 9.215], [7.545, 8.667, 5.77], [2.691, 3.862, 1.132], [2.298, 7.531, 3.303], [11.136, 7.001, 1.117], [13.526, 2.827, 7.266], [8.528, 7.977, 12.402], [7.971, 5.671, 8.455], [0.177, 7.88, 0.025], [2.592, 0.741, 6.232], [4.825, 13.755, 9.307], [13.077, 8.302, 3.983], [2.155, 4.456, 5.4], [5.696, 9.247, 0.66], [11.584, 4.456, 3.795], [10.181, 10.726, 10.597], [9.851, 3.221, 6.302], [3.378, 10.27, 9.435], [5.114, 6.901, 11.168], [12.699, 0.454, 12.055]]}}, "run_times": ["melt and quench on a learned NEP in LAMMPS, and an anneal on PET-MAD-S 1.6, 6 runs (100 atoms): 986 to 1,136 s each on 4 vCPUs (AMD EPYC).", "r²SCAN+rVV10 relaxation in VASP, 6 runs (100 atoms): 330 to 997 s each on 16 vCPUs (AMD EPYC, Intel Xeon).", "r²SCAN response to a field in VASP, 4 runs (100 atoms): 2,647 to 3,670 s each on 16 vCPUs (AMD EPYC).", "r²SCAN+rVV10 elastic constants in VASP, 6 runs (100 atoms): 804 to 1,261 s each on 16 vCPUs (AMD EPYC, Intel Xeon).", "HSE06 levels in VASP, 4 runs (100 atoms): 147 to 191 s each on 16 vCPUs (AMD EPYC, Intel Xeon).", "r²SCAN optical spectrum in VASP, 4 runs (100 atoms): 525 to 797 s each on 16 vCPUs (AMD EPYC, Intel Xeon).", "r²SCAN+rVV10 force constants in VASP, 2 runs (100 atoms): 482 to 731 s each on 16 vCPUs (AMD EPYC)."]}